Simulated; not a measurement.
{"formula": "TlAgIrF6", "space_group": "C2", "property": "magnetic ground state among collinear orders", "method": {"name": "r²SCAN", "program": "The DFT code, and the DFT code for spin–orbit coupling, in r²SCAN's locally collinear form", "known_error": "On insulators without a U in our tests, it told rightly whether a magnet has a net moment or is an antiferromagnet in 124 of 135, missed measured ordered moments by 0.4 μB on average, and gave an order to 9 of 22 that really have none. Its competing phases and elements may have used any of our builds. Put on one zero, their energies agreed within 0.13 meV per atom in nine of ten, but about one magnetic run in fifty ended in another state."}, "notes": ["The moments are spins alone, and a site's is that within a sphere whose radius is about 0.4 of its atom's shortest bond. That holds only a third to three quarters of a 4d or 5d ion's spin.", "A label such as F1 counts that element's sites, in the structure's order.", "The values with spin–orbit coupling rest on a further run, with no atom moved and the spins started along c. All the others leave it out.", "The magnetic orders were compared without spin–orbit coupling, which is strong on Ir, and can change which is lowest."], "caution": "Some of these results are doubtful; see the notes after them.", "structure": {"cell": {"a": 6.267, "b": 10.039, "c": 5.319, "beta": 90.91}, "sites": [["Tl", "2a", 0, 0, 0], ["Ag", "2b", 0, 0.692, 0.5], ["Ir", "2b", 0, 0.3415, 0.5], ["F", "4c", 0.1371, 0.4815, 0.6919], ["F", "4c", 0.1454, 0.2064, 0.6956], ["F", "4c", 0.2444, 0.8379, 0.7157]], "relaxed_in": "r²SCAN", "starting_structure": "a calculated one from the Alexandria database"}, "values": {"magnetic_order": "ferromagnetic", "kind_of_order_is_decided_in_this_method": false, "net_moment_μB_per_formula_unit": 1.0, "magnetisation_T": 0.07, "site_moments_μB": {"Ir": 0.5, "F1": 0.05, "F2": 0.06}, "with_spin_orbit": {"sizes_of_spin_moments_μB": {"Ir": 0.05}, "net_spin_moment_μB_per_formula_unit": 0.08}, "without_it_on_the_same_k_points": {"sizes_of_spin_moments_μB": {"Ir": 0.51}, "net_spin_moment_μB_per_formula_unit": 1.0}, "list_of_orders": [{"order": "parallel spins", "energy_meV_per_magnetic_atom": 0}, {"order": "spins opposed in all of the Ir–Ir pairs at 5.32 Å and none at 5.92 Å", "energy_meV_per_magnetic_atom": 0.1}, {"order": "spins opposed in none of the Ir–Ir pairs at 5.32 Å and half at 5.92 Å", "energy_meV_per_magnetic_atom": 0.7}, {"order": "spins opposed in none of the Ir–Ir pairs at 5.32 Å and all at 5.92 Å", "energy_meV_per_magnetic_atom": 1.7}]}, "ground_state": {"method": "r²SCAN", "program": "The DFT code, and the DFT code for spin–orbit coupling, in r²SCAN's locally collinear form", "energy_above_hull_meV_per_atom": 24}, "notes_on_the_results": {"notes": ["By their coarse meshes of k-points, the list's energies can be several meV off.", "The runs in the list of orders may have filled the orbitals otherwise than the ground state, in which case their energies don't measure only the coupling of its spins.", "The crystal's relaxation began in space group P312 with 9 atoms in the primitive cell, and didn't keep that symmetry.", "The magnetic order is undecided, since the lowest states are too close to rank with confidence. One of them has opposed spins and no net moment, and the values are for another.", "This is the lowest state found from 20 collinear starts. The list's distances and energies, per Ir, are from rougher runs with fewer k-points, on one structure close to the final one. With the two compared states relaxed and with the full k-points, the best other state lies 0.1 meV per Ir higher. In the rougher runs, an opposed order at +0.7 meV per Ir has a gap in r²SCAN that is 0.06 eV wider than parallel spins'. The list leaves out further states, from +1.7 up.", "The starting structure's symmetry leaves electrons in a partly filled degenerate level, so strains that split it were tried too, and led to this state.", "Parallel spins gain 134 meV per Ir on leaving the crystal's symmetry, under which the electrons share a degenerate level's orbitals equally. That comes from filling some of those orbitals rather than others, together with the distortion, and mostly from the filling if the atoms hardly move.", "Without a U, the gap in r²SCAN of a compound with moments on an open d shell can be several times too narrow.", "The two runs' gaps are 0.61 eV with the coupling and 0.49 eV without it. The gap with the coupling is given as it stands, so its difference from the ground state's own gap includes the change of PAW data. The spins' common axis was held where it started, and another may be lower in energy.", "With spin–orbit coupling, Ir's spin density can point many ways within each atom, and r²SCAN has no unique form for that. The run with it takes the locally collinear form, which follows the spin's direction at each point. The gap and Ir's spin can depend strongly on that choice, and on the code. The projected form, which is the DFT code's default and takes only the spin along one axis, tends to give narrower gaps, and the multicollinear form wider ones. None is known to be the most accurate.", "The integral of the spin density's size, whatever its direction, is 1.06 μB per formula unit with the coupling and 1.08 without it."]}}